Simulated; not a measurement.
{"formula": "CaZn2Ti8O19", "space_group": "P1", "property": "electric field gradients and quadrupole couplings", "method": {"name": "r²SCAN", "program": "dft", "known_error": "In our tests on 74 crystals, 83 quadrupole couplings of various elements lay typically 10% from the measured ones, and within 25% four times in five, though small ones can be far off."}, "notes": ["The gradients are for atoms at rest. Vzz is the tensor's principal value of largest size. A coupling is the size of eQVzz/h, for the isotope's tabulated quadrupole moment Q (Stone, IAEA, INDC(NDS)-0833, 2021). A site's number counts its element's sites in the structure's order.", "The remaining notes are on the crystal's structure and ground state.", "In a wide-gap oxide of Ti, V, Nb, Ta, Mo or W, the gap in r²SCAN is typically 0 to 15% below the measured edge of absorption, by our tests."], "caution": "Some of these results are doubtful; see the notes after them.", "values": {"sites": {"Ca1": {"Vzz_1e21_V_per_m2": -0.96, "asymmetry": 0.04, "isotope": "43Ca", "quadrupole_coupling_size_MHz": 0.95, "highest_NQR_line_MHz": 0.204}, "Ca2": {"Vzz_1e21_V_per_m2": -1.27, "asymmetry": 0.21, "isotope": "43Ca", "quadrupole_coupling_size_MHz": 1.25, "highest_NQR_line_MHz": 0.267}, "Zn1": {"Vzz_1e21_V_per_m2": 2.04, "asymmetry": 0.85, "Vzz_axis": "at 65° to its shortest bond (to O)", "isotope": "67Zn", "quadrupole_coupling_size_MHz": 6.02, "highest_NQR_line_MHz": 1.63}, "Zn2": {"Vzz_1e21_V_per_m2": 2.25, "asymmetry": 0.31, "Vzz_axis": "towards a neighbouring O", "isotope": "67Zn", "quadrupole_coupling_size_MHz": 6.65, "highest_NQR_line_MHz": 1.96}, "Zn3": {"Vzz_1e21_V_per_m2": 2.33, "asymmetry": 0.2, "Vzz_axis": "at 64° to its shortest bond (to O)", "isotope": "67Zn", "quadrupole_coupling_size_MHz": 6.89, "highest_NQR_line_MHz": 2.05}, "Zn4": {"Vzz_1e21_V_per_m2": -1.88, "asymmetry": 0.95, "Vzz_axis": "at 33° to its shortest bond (to O)", "isotope": "67Zn", "quadrupole_coupling_size_MHz": 5.55, "highest_NQR_line_MHz": 1.48}, "Ti1": {"Vzz_1e21_V_per_m2": 2.93, "asymmetry": 0.28, "isotope": "49Ti", "quadrupole_coupling_size_MHz": 17.5, "highest_NQR_line_MHz": 3.72}, "Ti2": {"Vzz_1e21_V_per_m2": -3.76, "asymmetry": 0.55, "isotope": "49Ti", "quadrupole_coupling_size_MHz": 22.4, "highest_NQR_line_MHz": 4.66}, "Ti3": {"Vzz_1e21_V_per_m2": 2.19, "asymmetry": 0.64, "isotope": "49Ti", "quadrupole_coupling_size_MHz": 13.1, "highest_NQR_line_MHz": 2.68}, "Ti4": {"Vzz_1e21_V_per_m2": 2.6, "asymmetry": 0.76, "isotope": "49Ti", "quadrupole_coupling_size_MHz": 15.5, "highest_NQR_line_MHz": 3.12}, "Ti5": {"Vzz_1e21_V_per_m2": 4.79, "asymmetry": 0.47, "isotope": "49Ti", "quadrupole_coupling_size_MHz": 28.6, "highest_NQR_line_MHz": 5.98}, "Ti6": {"Vzz_1e21_V_per_m2": 2.55, "asymmetry": 0.76, "isotope": "49Ti", "quadrupole_coupling_size_MHz": 15.2, "highest_NQR_line_MHz": 3.06}, "Ti7": {"Vzz_1e21_V_per_m2": -4.25, "asymmetry": 0.03, "isotope": "49Ti", "quadrupole_coupling_size_MHz": 25.4, "highest_NQR_line_MHz": 5.44}, "Ti8": {"Vzz_1e21_V_per_m2": -4.62, "asymmetry": 0.71, "isotope": "49Ti", "quadrupole_coupling_size_MHz": 27.6, "highest_NQR_line_MHz": 5.61}, "Ti9": {"Vzz_1e21_V_per_m2": -4.93, "asymmetry": 0.96, "isotope": "49Ti", "quadrupole_coupling_size_MHz": 29.4, "highest_NQR_line_MHz": 5.68}, "Ti10": {"Vzz_1e21_V_per_m2": -4.1, "asymmetry": 0.31, "isotope": "49Ti", "quadrupole_coupling_size_MHz": 24.5, "highest_NQR_line_MHz": 5.2}, "Ti11": {"Vzz_1e21_V_per_m2": 2.48, "asymmetry": 0.33, "isotope": "49Ti", "quadrupole_coupling_size_MHz": 14.8, "highest_NQR_line_MHz": 3.14}, "Ti12": {"Vzz_1e21_V_per_m2": -3.52, "asymmetry": 1.0, "isotope": "49Ti", "quadrupole_coupling_size_MHz": 21.0, "highest_NQR_line_MHz": 4.02}, "Ti13": {"Vzz_1e21_V_per_m2": 4.01, "asymmetry": 0.3, "isotope": "49Ti", "quadrupole_coupling_size_MHz": 23.9, "highest_NQR_line_MHz": 5.08}, "Ti14": {"Vzz_1e21_V_per_m2": 4.24, "asymmetry": 0.66, "isotope": "49Ti", "quadrupole_coupling_size_MHz": 25.3, "highest_NQR_line_MHz": 5.17}, "Ti15": {"Vzz_1e21_V_per_m2": 1.88, "asymmetry": 0.78, "isotope": "49Ti", "quadrupole_coupling_size_MHz": 11.2, "highest_NQR_line_MHz": 2.24}, "Ti16": {"Vzz_1e21_V_per_m2": -4.67, "asymmetry": 0.36, "isotope": "49Ti", "quadrupole_coupling_size_MHz": 27.9, "highest_NQR_line_MHz": 5.9}, "O1": {"Vzz_1e21_V_per_m2": -2.7, "asymmetry": 0.5, "isotope": "17O", "quadrupole_coupling_size_MHz": 1.67, "highest_NQR_line_MHz": 0.48}, "O2": {"Vzz_1e21_V_per_m2": -2.52, "asymmetry": 0.43, "isotope": "17O", "quadrupole_coupling_size_MHz": 1.56, "highest_NQR_line_MHz": 0.452}, "O3": {"Vzz_1e21_V_per_m2": 2.75, "asymmetry": 0.56, "isotope": "17O", "quadrupole_coupling_size_MHz": 1.7, "highest_NQR_line_MHz": 0.483}, "O4": {"Vzz_1e21_V_per_m2": 3.32, "asymmetry": 0.43, "isotope": "17O", "quadrupole_coupling_size_MHz": 2.05, "highest_NQR_line_MHz": 0.596}, "O5": {"Vzz_1e21_V_per_m2": -2.96, "asymmetry": 0.24, "isotope": "17O", "quadrupole_coupling_size_MHz": 1.83, "highest_NQR_line_MHz": 0.543}, "O6": {"Vzz_1e21_V_per_m2": -2.43, "asymmetry": 0.85, "isotope": "17O", "quadrupole_coupling_size_MHz": 1.5, "highest_NQR_line_MHz": 0.408}, "O7": {"Vzz_1e21_V_per_m2": 2.84, "asymmetry": 0.42, "isotope": "17O", "quadrupole_coupling_size_MHz": 1.76, "highest_NQR_line_MHz": 0.51}, "O8": {"Vzz_1e21_V_per_m2": -2.27, "asymmetry": 0.54, "isotope": "17O", "quadrupole_coupling_size_MHz": 1.41, "highest_NQR_line_MHz": 0.401}, "O9": {"Vzz_1e21_V_per_m2": -2.76, "asymmetry": 0.33, "isotope": "17O", "quadrupole_coupling_size_MHz": 1.71, "highest_NQR_line_MHz": 0.501}, "O10": {"Vzz_1e21_V_per_m2": -2.44, "asymmetry": 0.4, "isotope": "17O", "quadrupole_coupling_size_MHz": 1.51, "highest_NQR_line_MHz": 0.441}, "O11": {"Vzz_1e21_V_per_m2": -1.35, "asymmetry": 0.86, "isotope": "17O", "quadrupole_coupling_size_MHz": 0.835, "highest_NQR_line_MHz": 0.226}, "O12": {"Vzz_1e21_V_per_m2": 3.16, "asymmetry": 0.47, "isotope": "17O", "quadrupole_coupling_size_MHz": 1.96, "highest_NQR_line_MHz": 0.564}, "O13": {"Vzz_1e21_V_per_m2": -1.44, "asymmetry": 0.98, "isotope": "17O", "quadrupole_coupling_size_MHz": 0.893, "highest_NQR_line_MHz": 0.237}, "O14": {"Vzz_1e21_V_per_m2": -1.37, "asymmetry": 0.69, "isotope": "17O", "quadrupole_coupling_size_MHz": 0.845, "highest_NQR_line_MHz": 0.235}, "O15": {"Vzz_1e21_V_per_m2": 3.52, "asymmetry": 0.52, "isotope": "17O", "quadrupole_coupling_size_MHz": 2.18, "highest_NQR_line_MHz": 0.623}, "O16": {"Vzz_1e21_V_per_m2": -1.96, "asymmetry": 0.54, "isotope": "17O", "quadrupole_coupling_size_MHz": 1.21, "highest_NQR_line_MHz": 0.346}, "O17": {"Vzz_1e21_V_per_m2": -2.73, "asymmetry": 0.98, "isotope": "17O", "quadrupole_coupling_size_MHz": 1.69, "highest_NQR_line_MHz": 0.448}, "O18": {"Vzz_1e21_V_per_m2": 3.2, "asymmetry": 0.62, "isotope": "17O", "quadrupole_coupling_size_MHz": 1.98, "highest_NQR_line_MHz": 0.558}, "O19": {"Vzz_1e21_V_per_m2": -2.76, "asymmetry": 0.84, "isotope": "17O", "quadrupole_coupling_size_MHz": 1.71, "highest_NQR_line_MHz": 0.464}, "O20": {"Vzz_1e21_V_per_m2": 3.35, "asymmetry": 0.61, "isotope": "17O", "quadrupole_coupling_size_MHz": 2.08, "highest_NQR_line_MHz": 0.586}, "O21": {"Vzz_1e21_V_per_m2": -2.03, "asymmetry": 0.66, "isotope": "17O", "quadrupole_coupling_size_MHz": 1.26, "highest_NQR_line_MHz": 0.352}, "O22": {"Vzz_1e21_V_per_m2": 3.51, "asymmetry": 0.46, "isotope": "17O", "quadrupole_coupling_size_MHz": 2.17, "highest_NQR_line_MHz": 0.627}, "O23": {"Vzz_1e21_V_per_m2": -1.41, "asymmetry": 0.82, "isotope": "17O", "quadrupole_coupling_size_MHz": 0.875, "highest_NQR_line_MHz": 0.238}, "O24": {"Vzz_1e21_V_per_m2": -1.93, "asymmetry": 0.8, "isotope": "17O", "quadrupole_coupling_size_MHz": 1.2, "highest_NQR_line_MHz": 0.327}, "O25": {"Vzz_1e21_V_per_m2": -2.28, "asymmetry": 0.72, "isotope": "17O", "quadrupole_coupling_size_MHz": 1.41, "highest_NQR_line_MHz": 0.392}, "O26": {"Vzz_1e21_V_per_m2": -1.93, "asymmetry": 0.83, "isotope": "17O", "quadrupole_coupling_size_MHz": 1.2, "highest_NQR_line_MHz": 0.325}, "O27": {"Vzz_1e21_V_per_m2": -2.86, "asymmetry": 0.32, "isotope": "17O", "quadrupole_coupling_size_MHz": 1.77, "highest_NQR_line_MHz": 0.521}, "O28": {"Vzz_1e21_V_per_m2": -2.34, "asymmetry": 0.9, "isotope": "17O", "quadrupole_coupling_size_MHz": 1.45, "highest_NQR_line_MHz": 0.389}, "O29": {"Vzz_1e21_V_per_m2": -2.7, "asymmetry": 0.37, "isotope": "17O", "quadrupole_coupling_size_MHz": 1.67, "highest_NQR_line_MHz": 0.49}, "O30": {"Vzz_1e21_V_per_m2": 2.79, "asymmetry": 0.45, "isotope": "17O", "quadrupole_coupling_size_MHz": 1.73, "highest_NQR_line_MHz": 0.499}, "O31": {"Vzz_1e21_V_per_m2": -1.55, "asymmetry": 0.72, "isotope": "17O", "quadrupole_coupling_size_MHz": 0.959, "highest_NQR_line_MHz": 0.265}, "O32": {"Vzz_1e21_V_per_m2": -2.3, "asymmetry": 0.81, "isotope": "17O", "quadrupole_coupling_size_MHz": 1.43, "highest_NQR_line_MHz": 0.389}, "O33": {"Vzz_1e21_V_per_m2": 3.22, "asymmetry": 0.44, "isotope": "17O", "quadrupole_coupling_size_MHz": 2.0, "highest_NQR_line_MHz": 0.578}, "O34": {"Vzz_1e21_V_per_m2": -2.19, "asymmetry": 0.51, "isotope": "17O", "quadrupole_coupling_size_MHz": 1.36, "highest_NQR_line_MHz": 0.389}, "O35": {"Vzz_1e21_V_per_m2": -3.42, "asymmetry": 0.18, "isotope": "17O", "quadrupole_coupling_size_MHz": 2.11, "highest_NQR_line_MHz": 0.63}, "O36": {"Vzz_1e21_V_per_m2": -1.59, "asymmetry": 0.73, "isotope": "17O", "quadrupole_coupling_size_MHz": 0.982, "highest_NQR_line_MHz": 0.271}, "O37": {"Vzz_1e21_V_per_m2": 2.24, "asymmetry": 0.82, "isotope": "17O", "quadrupole_coupling_size_MHz": 1.39, "highest_NQR_line_MHz": 0.378}, "O38": {"Vzz_1e21_V_per_m2": -2.93, "asymmetry": 0.3, "isotope": "17O", "quadrupole_coupling_size_MHz": 1.81, "highest_NQR_line_MHz": 0.535}}}, "structure": {"cell": {"a": 9.198, "b": 9.218, "c": 9.22, "alpha": 68.43, "beta": 68.47, "gamma": 68.54}, "sites": [["Ca", "1a", 0.0214, 0.0212, 0.0043], ["Ca", "1a", 0.4948, 0.5029, 0.5041], ["Zn", "1a", 0.1279, 0.0126, 0.349], ["Zn", "1a", 0.3078, 0.3087, 0.3108], ["Zn", "1a", 0.688, 0.6895, 0.6941], ["Zn", "1a", 0.9843, 0.6532, 0.8707], ["Ti", "1a", 0.01, 0.3563, 0.1354], ["Ti", "1a", 0.0739, 0.6456, 0.4805], ["Ti", "1a", 0.1495, 0.3123, 0.715], ["Ti", "1a", 0.2712, 0.8506, 0.7001], ["Ti", "1a", 0.2958, 0.7227, 0.1546], ["Ti", "1a", 0.3441, 0.1343, 0.0215], ["Ti", "1a", 0.35, 0.5282, 0.927], ["Ti", "1a", 0.4698, 0.0751, 0.6487], ["Ti", "1a", 0.5141, 0.9208, 0.3674], ["Ti", "1a", 0.6383, 0.4721, 0.0826], ["Ti", "1a", 0.6522, 0.8651, 0.9869], ["Ti", "1a", 0.6971, 0.2791, 0.8544], ["Ti", "1a", 0.717, 0.1509, 0.3103], ["Ti", "1a", 0.8433, 0.711, 0.2836], ["Ti", "1a", 0.8732, 0.9822, 0.6533], ["Ti", "1a", 0.9157, 0.3588, 0.5295], ["O", "1a", 0.053, 0.8638, 0.7607], ["O", "1a", 0.0653, 0.7164, 0.2428], ["O", "1a", 0.0824, 0.5347, 0.6975], ["O", "1a", 0.1338, 0.385, 0.4883], ["O", "1a", 0.1429, 0.5052, 0.0011], ["O", "1a", 0.1525, 0.2361, 0.9424], ["O", "1a", 0.2141, 0.2167, 0.2092], ["O", "1a", 0.2374, 0.9418, 0.1369], ["O", "1a", 0.2407, 0.0655, 0.722], ["O", "1a", 0.2811, 0.7565, 0.936], ["O", "1a", 0.2903, 0.6387, 0.3753], ["O", "1a", 0.3009, 0.9157, 0.4676], ["O", "1a", 0.3593, 0.6264, 0.7114], ["O", "1a", 0.3729, 0.2934, 0.6334], ["O", "1a", 0.3881, 0.4858, 0.14], ["O", "1a", 0.4566, 0.2978, 0.9243], ["O", "1a", 0.4813, 0.0139, 0.8636], ["O", "1a", 0.4825, 0.135, 0.3925], ["O", "1a", 0.5093, 0.9885, 0.1431], ["O", "1a", 0.5129, 0.864, 0.6138], ["O", "1a", 0.5407, 0.7004, 0.0807], ["O", "1a", 0.6094, 0.5124, 0.8677], ["O", "1a", 0.6228, 0.7073, 0.372], ["O", "1a", 0.6273, 0.3724, 0.3], ["O", "1a", 0.6974, 0.0805, 0.5434], ["O", "1a", 0.7004, 0.3711, 0.632], ["O", "1a", 0.7069, 0.2401, 0.0724], ["O", "1a", 0.7553, 0.0598, 0.8478], ["O", "1a", 0.7584, 0.932, 0.2915], ["O", "1a", 0.7721, 0.796, 0.7899], ["O", "1a", 0.8347, 0.7693, 0.0679], ["O", "1a", 0.8544, 0.4768, 0.0198], ["O", "1a", 0.861, 0.6111, 0.5167], ["O", "1a", 0.9174, 0.4585, 0.3034], ["O", "1a", 0.9294, 0.2824, 0.7657], ["O", "1a", 0.9348, 0.1595, 0.2285], ["O", "1a", 0.976, 0.1462, 0.5221], ["O", "1a", 0.9977, 0.8526, 0.5]], "relaxed_in": "r²SCAN", "starting_structure": "a calculated one from the Materials Project"}, "ground_state": {"method": "r²SCAN", "program": "dft", "energy_above_hull_meV_per_atom": 12, "magnetic_order": "none"}, "notes_on_the_results": {"notes": ["Where the asymmetry is near 1, Vzz's sign and axis say little."]}, "run_times": {"this_property": ["r²SCAN single point with electric field gradients (60 atoms, 60 k-points): 78 s on 16 vCPUs (AMD EPYC)."]}}